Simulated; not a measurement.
{"formula": "Pd2Ag3Au", "space_group": "Cmmm", "property": "Mössbauer parameters", "of": {"nucleus": "197Au"}, "method": {"name": "r²SCAN", "program": "dft", "known_error": "Those of linear gold(I) were 11 to 38% too small, and those of square-planar gold(III) up to 1.9 mm/s off, most of all where the measured one is near zero."}, "notes": ["Spin–orbit coupling is left out, which can move the gradients at and beside Au. In our tests it moved some heavy elements' by next to nothing, and Bi's in Bi₂Se₃ by over half."], "values": {"sites": {"Au": {"isomer_shift_mm_per_s": null, "quadrupole_splitting_mm_per_s": 0.95, "Vzz_1e21_V_per_m2": 8.98, "asymmetry": 0.02, "Vzz_axis": "along c"}}}, "structure": {"cell": {"a": 4.068, "b": 12.143, "c": 3.993}, "sites": [["Pd", "4i", 0, 0.3331, 0], ["Ag", "2c", 0.5, 0, 0.5], ["Ag", "4j", 0, 0.169, 0.5], ["Au", "2a", 0, 0, 0]], "relaxed_in": "r²SCAN", "starting_structure": "a calculated one from the Alexandria database"}, "ground_state": {"method": "r²SCAN", "program": "dft", "energy_above_hull_meV_per_atom": 5, "magnetic_order": "none"}, "notes_on_the_results": {"notes": ["The parameters are for atoms at rest. Velocities are for the γ ray of 77.3 keV. The splitting has the sign of eQVzz, for the ground level's tabulated quadrupole moment Q of +547 mb (Stone, IAEA, INDC(NDS)-0833, 2021).", "At Au the isomer shift comes out as +1.25 mm/s.", "By Löwdin's projections in the DFT code, Au's d orbitals hold 9.79 electrons, and dxy + dx²−y² − (dxz + dyz)/2 − dz² is 0.00, with z along the axis of Vzz. These counts move charge from anions to cations, so they compare only between sites with like neighbours, and to about 0.03 electron. A positive imbalance makes Vzz more positive, but uneven p orbitals, which aren't counted, often outweigh it.", "The isomer shift is against a source in Pt, from the density at the nucleus by a straight line that is fitted to the measured shifts of 12 sites. It misses those by nearly a fifth of their range, so the shift isn't given as a value."]}, "run_times": {"this_property": ["r²SCAN single point with electric field gradients (6 atoms, 4,200 k-points): 75 s on 4 vCPUs (Intel Xeon).", "r²SCAN single point with electric field gradients on a coarser k-mesh as a check (6 atoms, 1,920 k-points): 26 s on 4 vCPUs (Intel Xeon).", "r²SCAN single point (6 atoms, 864 k-points): 27 s on 4 vCPUs (AMD EPYC).", "Together these used 8.5 vCPU-minutes."]}}